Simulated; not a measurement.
{"series": "Guests put into the same voids of amorphous W₃₆Si₁₄N₅₀, in which only the guest changes", "guest": "Nb", "host": "amorphous W₃₆Si₁₄N₅₀", "what": "One extra Nb atom, put in turn into each cell's roomiest void and the roomiest that lies 4.5 Å or more from that, and the lowest way that was found out of the place in which it comes to rest. That can be the site of a host atom, which it has pushed away. These are single hops, often uphill or with neighbours moving too, and not a path across the film.", "method": "Plane-wave PAW DFT in our DFT code, in neutral cells at the host's own lattice, with a Gaussian smearing of 0.1 eV and no vibrational terms. r²SCAN relaxed the atoms to about 0.025 eV/Å, and ran climbing-image elastic bands to 0.06, at the one k-point (¼, ¼, ¼) and without the program's default test that a top has only one unstable direction. Its energies are single points with a search for lower electronic states, on a shifted 2×2×2 mesh, with a smooth cutoff centred on 510 eV, and are extrapolated to no smearing. PBEsol and RPBE have the same structures, scaled to the host's volume in that functional, with no relaxation or search of their own, so a very low barrier can come out negative. They start from r²SCAN's state, or for a foreign guest from V to Ni afresh, with a moment on it.", "search": "The learned potential PET-MAD-S 1.6 let the guest fall, up to six times, to any lower state that it found within 2 Å or behind a barrier under 0.3 eV. It then pulled it in up to 16 directions until it rested in a well 2 Å or more away, and relaxed up to six of those paths. r²SCAN ran up to four of the lowest. From r²SCAN's start, another learned potential then made bands to up to 32 points around the guest, and r²SCAN ran up to three of the lowest. Where r²SCAN met a lower start, both searches proposed again from there, for up to six rounds in all. r²SCAN's lowest band from the last start that moves the guest 1.8 Å or more is given, with any that ends in a well preferred. In 2 of the voids a like guest's result pointed to a much lower path or site, so its path, or its whole structure with this guest in its place, was tried too, with more rounds from any lower start. ", "definitions": "The solution energy is the cell's with the guest, less the host's and that of an atom of the guest's element. Where the host relaxed to a lower state once the guest was taken out, that state is the reference (host_settled_by_eV). The barrier is the path's top over its start, and the top over the element is the sum of those two. Any settling of the glass along the path counts in its top and end. Where the guest's resting place includes the chief moves of a still lower state, which the same cell reached once a guest was taken out in another run, that one is the reference (host_settled_in_another_run_by_eV). An element's reference is its crystal, relaxed in each functional: body-centred cubic Nb. A rate is (kT/h) exp(−barrier/kT), with that prefactor assumed, for a guest that is already at the start. It ignores the hop back, and so is no rate of diffusion. Neighbours lie within 0.45 Å of the sum of the two covalent radii. Charges and volumes are Bader's, and are null where the program warned of unstable basins at or beside the guest, and for Be, whose charges proved erratic. Moments are Hirshfeld's, and in a host that is otherwise no magnet a small one on the cell alone may be an artefact. atoms_near lists those within 3.6 Å of the guest, by their x, y and z from it in Å. band is at the one k-point, and gives each image's distance of the guest from its start in Å, and its energy in eV. Of the other bands, an unfinished one was usually stopped as too high, so its top is no saddle, and one to no well ends under 0.05 eV below its top. band's_warnings are the program's own codes. estimated_change_at_a_relaxed_volume_eV comes from the pressures and the bulk modulus, and isn't included in any value.", "lab_check": "This missed its check. It rests on three loose measurements of Cu's activation energy, with a mark of 25% on average. The last probably includes the energy of solution, and our mean top over the element is 58% under it. We found no value that we could use for amorphous Ta–N, Ta–Si–N, Ti–Si–N, W–N or a carbide. In 32 scored cases in metallic glasses the same barrier was on average 53% off, and too low in all. So these single hops' barriers and rates shouldn't be taken for those of long-range diffusion. No solution energy was checked.", "known_errors": "Sites differ, so in nitrides and carbides a case's mean solution energy has a standard error of about 0.24 eV (34% of its typical size), and its mean barrier one of 0.23 eV (18%). In other hosts those are 0.16 eV (26%) and 0.18 eV (16%). A missed path leaves a barrier too high, and a missed site leaves a solution energy too high and usually its barrier too low. A settling of the glass that no run exposed counts as binding, and leaves a solution energy too low. The later rounds of the search lowered the first round's top by over 0.1 eV in 161 of 791 voids. In 5% of hops the motion across the top is chiefly the host's, so the barrier of the guest's own step may differ. In 15 cases, a search twice as hard from another seed moved 90 solution energies by a mean of 0.24 eV (31% of their mean size): 22 down and 14 up by over 0.1 eV, and at worst by 2.0. It moved 88 barriers by a mean of 0.29 eV (22% of their mean size): 22 down and 24 up by over 0.1 eV, and at worst by 2.5. It moved those 15 cases' mean barriers by a mean of 0.16 eV (12% of their mean size). Going from the one k-point to the mesh moved 1309 barriers of voids and vacancies by a mean of 0.05 eV (5% of their mean size), and a 3×3×3 mesh then moved 16 voids' barriers by a mean of 0.02 eV (1% of their mean size). VASP's r²SCAN, on the same structures, differed from 23 barriers by a mean of 0.005 eV (0.5% of their mean size). The test of a top's order left 13 voids' barriers unchanged, 12 of them in metallic glasses. Three more, in trial cells of nitrides, gave no comparison, as the repeat found a lower start. No larger cell was tried.", "the_host": {"cells": "3 periodic cells with no surface, chosen from four or five for a low energy and no strong Bragg peak, though so small a cell can be partly ordered or demixed. Learned potentials quenched them from the melt (NEP89, under 1 GPa, at about 100 K/ps; PET-MAD-S 1.6 at about 200 K/ps), with springs to keep hot anions from pairing. The learned PET-MAD-S 1.6 annealed each briefly and kept whichever of 410 or more local disturbances, swaps of unlike atoms among them, lowered it, and r²SCAN relaxed it to about zero stress. Such a glass can still settle further, and a deposited film can be more porous, less pure or crystalline.", "atoms_in_a_cell": {"N": 56, "Si": 16, "W": 40}, "in_r²SCAN_without_spin": {"density_g_cm3": 10.64, "one_cell's_rough_bulk_modulus_GPa": 210, "states_at_the_Fermi_level_per_eV_and_atom": 0.23}}, "over_the_voids": {"solution_energy_eV": {"count": 6, "mean": {"r²SCAN": -1.47, "PBEsol": -1.58, "RPBE": -0.9}, "r²SCAN's_range": [0.17], "r²SCAN's_standard_error": 0.45, "methods'_agreement_beyond_0.05_eV": {"on_each_member's_sign": {"agree": 5, "disagree": 1}, "on_each_pair's_order": {"agree": 15, "disagree": 0}}}, "barrier_eV": {"count": 6, "mean": {"r²SCAN": 1.75, "PBEsol": 1.81, "RPBE": 1.65}, "r²SCAN's_range": [0.78, 2.82], "r²SCAN's_standard_error": 0.3, "methods'_agreement_beyond_0.05_eV": {"on_each_member's_sign": {"agree": 6, "disagree": 0}, "on_each_pair's_order": {"agree": 14, "disagree": 1}}}, "top_over_the_element_eV": {"count": 6, "mean": {"r²SCAN": 0.27, "PBEsol": 0.23, "RPBE": 0.75}, "r²SCAN's_range": [1.88], "r²SCAN's_standard_error": 0.51, "methods'_agreement_beyond_0.05_eV": {"on_each_member's_sign": {"agree": 5, "disagree": 1}, "on_each_pair's_order": {"agree": 15, "disagree": 0}}}}, "voids": [{"cell": 1, "doubts": ["Some of these results are doubtful; see the notes after them."], "solution_energy_eV": {"r²SCAN": -0.72, "PBEsol": -0.8, "RPBE": -0.16}, "barrier_eV": {"r²SCAN": 1.55, "PBEsol": 1.68, "RPBE": 1.5}, "top_over_the_element_eV": {"r²SCAN": 0.84, "PBEsol": 0.88, "RPBE": 1.34}, "end_over_start_eV": {"r²SCAN": 1.2, "PBEsol": 1.37, "RPBE": 1.25}, "log10_of_the_hop's_rate_per_s": {"100 °C": {"r²SCAN": -8.1, "PBEsol": -9.9, "RPBE": -7.4, "spread": 2.5}, "400 °C": {"r²SCAN": 1.5, "PBEsol": 0.5, "RPBE": 1.9, "spread": 1.4}}, "in_r²SCAN": {"start's_distance_from_the_void_Å": 2.7, "at_the_start": {"neighbours": {"N": {"count": 5, "shortest_Å": 2.02, "mean_Å": 2.21}, "W": {"count": 5, "shortest_Å": 2.77, "mean_Å": 3.13}}, "charge_e": 1.9, "volume_Å³": 14.0, "moment_μB": 0.0, "atoms_near": "N 1.05 0.42 -1.68; N -1.25 1.32 -1.00; N 1.29 1.31 1.01; N -2.18 -0.70 0.80; N 0.78 -2.27 -0.33; W 0.96 2.41 -0.96; W -2.55 1.46 0.71; W -0.27 2.80 1.30; W -0.82 -0.14 -2.99; Si -2.88 -1.68 -0.48; N -2.76 -0.76 -1.95; N 0.54 -0.09 3.43; N -1.67 1.67 2.72"}, "host_atoms_displaced_over_1_Å_at_the_start": {}, "rise_in_the_cell's_pressure_on_insertion_GPa": -0.56, "estimated_change_at_a_relaxed_volume_eV": {"solution_energy": -0.01, "barrier": 0.0}, "at_the_top": {"neighbours": {"N": {"count": 4, "shortest_Å": 1.97, "mean_Å": 2.09}, "Si": {"count": 1, "shortest_Å": 2.8, "mean_Å": 2.8}, "W": {"count": 4, "shortest_Å": 2.69, "mean_Å": 3.24}}, "charge_e": 1.83, "volume_Å³": 16.4, "moment_μB": 0.7, "cell's_moment_μB": 0.8, "moment's_size_in_each_method_μB": {"r²SCAN": 0.7, "PBEsol": 0.4, "RPBE": 0.5}, "atoms_near": "N 0.13 1.39 1.38; N -1.08 0.89 -1.40; N -0.40 -2.08 0.21; N 0.95 -0.98 -1.82; W -0.51 2.60 -0.42; Si 0.83 -2.51 -0.93; W 0.22 0.60 -2.90; Si 2.70 -0.86 -1.70; N -2.53 2.16 0.08; N 2.55 -2.23 -0.56; N 3.14 0.75 -1.30"}, "moving_most_across_the_top": "N, 2.0 Å from the guest", "at_the_end": {"neighbours": {"N": {"count": 5, "shortest_Å": 2.08, "mean_Å": 2.34}, "Si": {"count": 2, "shortest_Å": 2.87, "mean_Å": 2.92}, "W": {"count": 3, "shortest_Å": 2.52, "mean_Å": 2.85}}, "charge_e": 1.55, "volume_Å³": 15.5, "moment_μB": 0.0}, "jump_Å": 2.35, "neighbours_left_behind": 6, "other_atoms_that_moved_over_1_Å": [], "band": [[0.0, 0.0], [0.3, 0.37], [0.8, 1.22], [1.4, 1.61], [1.7, 1.64], [1.8, 1.45], [2.4, 1.23]], "other_bands'_tops_eV": ["1.74", "1.74", "1.81 (unfinished)", "2.35 (unfinished)", "2.35 (unfinished)"], "moved_with_spin": false, "rise_in_the_cell's_pressure_from_start_to_top_GPa": 1.0}, "notes_on_the_results": {"doubts": ["The single points' electronic states put r²SCAN's barrier about 0.1 eV lower than those in which the atoms were moved."]}}, {"cell": 1, "solution_energy_eV": {"r²SCAN": 0.17, "PBEsol": -0.14, "RPBE": 0.55}, "barrier_eV": {"r²SCAN": 1.71, "PBEsol": 1.8, "RPBE": 1.38}, "top_over_the_element_eV": {"r²SCAN": 1.88, "PBEsol": 1.66, "RPBE": 1.94}, "end_over_start_eV": {"r²SCAN": 1.4, "PBEsol": 1.33, "RPBE": 1.04}, "log10_of_the_hop's_rate_per_s": {"100 °C": {"r²SCAN": -10.2, "PBEsol": -11.4, "RPBE": -5.8, "spread": 5.6}, "400 °C": {"r²SCAN": 0.3, "PBEsol": -0.3, "RPBE": 2.8, "spread": 3.1}}, "in_r²SCAN": {"start's_distance_from_the_void_Å": 0.4, "at_the_start": {"neighbours": {"N": {"count": 5, "shortest_Å": 1.97, "mean_Å": 2.26}, "Si": {"count": 2, "shortest_Å": 2.83, "mean_Å": 3.0}, "W": {"count": 4, "shortest_Å": 2.69, "mean_Å": 2.94}}, "charge_e": 1.59, "volume_Å³": 13.0, "moment_μB": 0.0, "atoms_near": "N 1.14 -1.19 1.09; N -1.27 -1.38 -1.17; N 0.83 1.78 1.06; N 1.37 0.73 -1.70; N -1.97 1.63 -0.21; W 2.54 -0.75 -0.44; W -1.15 1.95 1.55; Si -2.09 -1.86 0.40; W 0.58 0.20 2.78; N 1.21 -1.89 -2.12; Si 1.09 -0.39 -2.95; Si -0.20 -2.76 -1.61; Si 2.40 2.36 0.44; W -0.13 -2.88 1.90; N -1.55 0.80 3.00; N 3.34 0.92 0.23; Si -2.57 -0.89 -2.28"}, "host_atoms_displaced_over_1_Å_at_the_start": {}, "rise_in_the_cell's_pressure_on_insertion_GPa": 0.7, "estimated_change_at_a_relaxed_volume_eV": {"solution_energy": -0.01, "barrier": -0.09}, "at_the_top": {"neighbours": {"N": {"count": 5, "shortest_Å": 1.98, "mean_Å": 2.33}, "Si": {"count": 3, "shortest_Å": 2.54, "mean_Å": 2.86}, "W": {"count": 5, "shortest_Å": 2.62, "mean_Å": 3.0}}, "charge_e": 1.49, "volume_Å³": 13.8, "moment_μB": 0.1, "cell's_moment_μB": 0.2, "atoms_near": "N 1.19 0.99 1.23; N -0.90 -2.06 -0.21; N 0.08 -0.47 -2.25; N -2.10 0.15 -0.99; Si -1.34 -1.31 -1.72; W 2.29 1.18 -0.49; W -1.00 -1.36 2.11; N 0.75 2.16 -1.62; W 1.71 -0.74 2.20; Si -2.90 -0.34 0.54; Si 0.20 1.12 -2.85; W -0.05 1.61 2.69; N 0.69 -2.46 2.39"}, "moving_most_across_the_top": "N, 3.9 Å from the guest", "at_the_end": {"neighbours": {"N": {"count": 5, "shortest_Å": 2.06, "mean_Å": 2.21}, "Si": {"count": 2, "shortest_Å": 2.73, "mean_Å": 2.75}, "W": {"count": 7, "shortest_Å": 2.49, "mean_Å": 2.92}}, "charge_e": 1.54, "volume_Å³": 11.3, "moment_μB": 0.0, "cell's_moment_μB": 0.1}, "jump_Å": 3.91, "neighbours_left_behind": 9, "other_atoms_that_moved_over_1_Å": [], "band": [[0.0, 0.0], [0.1, 0.45], [0.4, 1.02], [1.3, 1.52], [1.8, 1.62], [2.0, 1.25], [3.1, 1.2], [3.2, 0.76], [3.2, 1.36], [3.5, 1.01], [3.9, 1.43]], "band's_warnings": ["neb_end_point"], "other_bands'_tops_eV": ["1.95", "2.28", "2.46", "2.49", "2.49 (unfinished)"], "moved_with_spin": false, "rise_in_the_cell's_pressure_from_start_to_top_GPa": 1.57}}, {"cell": 2, "took_the_site_of_a_host_atom": "W", "solution_energy_eV": {"r²SCAN": -1.41, "PBEsol": -1.35, "RPBE": -0.68}, "barrier_eV": {"r²SCAN": 1.3, "PBEsol": 1.29, "RPBE": 1.25}, "top_over_the_element_eV": {"r²SCAN": -0.11, "PBEsol": -0.06, "RPBE": 0.57}, "end_over_start_eV": {"r²SCAN": 1.14, "PBEsol": 1.08, "RPBE": 1.22}, "log10_of_the_hop's_rate_per_s": {"100 °C": {"r²SCAN": -4.7, "PBEsol": -4.6, "RPBE": -4.0, "spread": 0.7}, "400 °C": {"r²SCAN": 3.4, "PBEsol": 3.5, "RPBE": 3.8, "spread": 0.4}}, "in_r²SCAN": {"start's_distance_from_the_void_Å": 2.2, "at_the_start": {"neighbours": {"N": {"count": 5, "shortest_Å": 2.07, "mean_Å": 2.19}, "Si": {"count": 3, "shortest_Å": 2.74, "mean_Å": 2.91}, "W": {"count": 5, "shortest_Å": 2.74, "mean_Å": 3.1}}, "charge_e": 1.9, "volume_Å³": 12.3, "moment_μB": 0.0}, "host_atoms_displaced_over_1_Å_at_the_start": {"W": 1}, "rise_in_the_cell's_pressure_on_insertion_GPa": 0.18, "estimated_change_at_a_relaxed_volume_eV": {"solution_energy": 0.0, "barrier": 0.0}, "at_the_top": {"neighbours": {"N": {"count": 5, "shortest_Å": 2.06, "mean_Å": 2.24}, "Si": {"count": 4, "shortest_Å": 2.76, "mean_Å": 3.0}, "W": {"count": 2, "shortest_Å": 2.67, "mean_Å": 3.18}}, "charge_e": 1.96, "volume_Å³": 13.5, "moment_μB": 0.0}, "moving_most_across_the_top": "the guest", "at_the_end": {"neighbours": {"N": {"count": 5, "shortest_Å": 2.16, "mean_Å": 2.25}, "Si": {"count": 2, "shortest_Å": 2.86, "mean_Å": 2.89}, "W": {"count": 4, "shortest_Å": 2.67, "mean_Å": 3.18}}, "charge_e": 1.84, "volume_Å³": 13.4, "moment_μB": 0.0}, "jump_Å": 2.15, "neighbours_left_behind": 8, "other_atoms_that_moved_over_1_Å": [], "band": [[0.0, 0.0], [0.4, 0.53], [1.1, 1.21], [1.5, 1.02], [1.5, 0.95], [1.4, 0.71], [1.4, 0.73], [1.6, 0.94], [1.9, 1.14], [2.1, 1.16], [2.1, 1.07]], "band's_warnings": ["neb_end_point"], "other_bands'_tops_eV": ["1.21", "1.21", "1.21", "4.11 (unfinished)"], "moved_with_spin": false, "rise_in_the_cell's_pressure_from_start_to_top_GPa": 0.02}}, {"cell": 2, "doubts": ["Some of these results are doubtful; see the notes after them."], "solution_energy_eV": {"r²SCAN": -1.62, "PBEsol": -1.83, "RPBE": -1.19}, "barrier_eV": {"r²SCAN": 2.82, "PBEsol": 3.07, "RPBE": 2.74}, "top_over_the_element_eV": {"r²SCAN": 1.2, "PBEsol": 1.24, "RPBE": 1.55}, "end_over_start_eV": {"r²SCAN": 2.51, "PBEsol": 2.72, "RPBE": 2.4}, "log10_of_the_hop's_rate_per_s": {"100 °C": {"r²SCAN": -25.2, "PBEsol": -28.6, "RPBE": -24.1, "spread": 4.5}, "400 °C": {"r²SCAN": -8.0, "PBEsol": -9.9, "RPBE": -7.4, "spread": 2.5}}, "in_r²SCAN": {"start's_distance_from_the_void_Å": 1.2, "at_the_start": {"neighbours": {"N": {"count": 4, "shortest_Å": 2.07, "mean_Å": 2.16}, "Si": {"count": 1, "shortest_Å": 2.52, "mean_Å": 2.52}, "W": {"count": 8, "shortest_Å": 2.89, "mean_Å": 3.18}}, "charge_e": 1.64, "volume_Å³": 13.4, "moment_μB": 0.0, "atoms_near": "N -1.40 -0.32 1.49; N -1.86 0.17 -1.08; N 0.18 -1.59 -1.50; N 2.14 -0.05 -0.58; Si -0.06 2.51 0.20; W 0.16 -1.14 2.65; W 2.34 1.76 0.14; W -2.05 -1.65 -1.66; W 2.18 -1.93 -1.10; W -1.36 1.62 2.40; W -1.97 2.21 -1.34; W -3.19 0.37 0.66; N 0.33 1.03 3.18; N 0.79 0.88 -3.18; N -1.93 -2.80 -0.14"}, "host_atoms_displaced_over_1_Å_at_the_start": {"N": 1}, "rise_in_the_cell's_pressure_on_insertion_GPa": 1.91, "estimated_change_at_a_relaxed_volume_eV": {"solution_energy": -0.06, "barrier": 0.0}, "at_the_top": {"neighbours": {"N": {"count": 3, "shortest_Å": 2.04, "mean_Å": 2.23}, "Si": {"count": 2, "shortest_Å": 2.52, "mean_Å": 2.6}, "W": {"count": 7, "shortest_Å": 2.68, "mean_Å": 3.05}}, "charge_e": 1.4, "volume_Å³": 13.6, "moment_μB": 0.0}, "moving_most_across_the_top": "N, 5.3 Å from the guest", "at_the_end": {"neighbours": {"N": {"count": 3, "shortest_Å": 2.02, "mean_Å": 2.2}, "Si": {"count": 2, "shortest_Å": 2.6, "mean_Å": 2.64}, "W": {"count": 7, "shortest_Å": 2.68, "mean_Å": 3.07}}, "charge_e": 1.46, "volume_Å³": 13.4, "moment_μB": 0.0}, "jump_Å": 2.1, "neighbours_left_behind": 7, "other_atoms_that_moved_over_1_Å": ["W 1.8"], "band": [[0.0, 0.0], [0.1, 0.12], [0.6, 0.71], [1.1, 1.54], [1.5, 2.53], [1.8, 2.64], [1.9, 2.55], [2.0, 2.44], [2.0, 2.72], [2.0, 2.47], [2.1, 2.43]], "other_bands'_tops_eV": ["3.84", "3.97", "3.88 (unfinished)", "4.62 (unfinished)"], "proposed_paths_that_gave_no_band": 1, "moved_with_spin": false, "rise_in_the_cell's_pressure_from_start_to_top_GPa": 0.01}, "notes_on_the_results": {"doubts": ["The motion across the top is chiefly that of other atoms, so the barrier of the hopping atom's own step may differ."]}}, {"cell": 3, "solution_energy_eV": {"PBEsol": -2.31, "RPBE": -1.6}, "barrier_eV": {"r²SCAN": 0.78, "PBEsol": 0.75, "RPBE": 0.9}, "top_over_the_element_eV": {"PBEsol": -1.56, "RPBE": -0.7}, "end_over_start_eV": {"r²SCAN": 0.18, "PBEsol": 0.22, "RPBE": 0.1}, "log10_of_the_hop's_rate_per_s": {"100 °C": {"r²SCAN": 2.3, "PBEsol": 2.7, "RPBE": 0.8, "spread": 1.9}, "400 °C": {"r²SCAN": 7.3, "PBEsol": 7.5, "RPBE": 6.4, "spread": 1.1}}, "host_settled_in_another_run_by_eV": {"r²SCAN": 0.28}, "in_r²SCAN": {"start's_distance_from_the_void_Å": 0.6, "at_the_start": {"neighbours": {"N": {"count": 4, "shortest_Å": 1.94, "mean_Å": 2.04}, "W": {"count": 8, "shortest_Å": 2.94, "mean_Å": 3.41}}, "charge_e": 2.16, "volume_Å³": 12.5, "moment_μB": 0.0, "atoms_near": "N -1.27 0.01 1.46; N -0.41 -1.85 -0.60; N -1.24 0.72 -1.47; N 2.11 0.01 0.48; N -0.24 2.90 -0.29; W 0.04 -2.71 1.14; W -1.76 -1.37 -2.09; Si 2.72 1.62 0.53; W -3.13 -0.64 0.54; N 2.36 -1.00 -2.28; N -2.15 -2.47 1.19; N 1.05 1.32 -3.10; N 1.82 2.62 1.57; W 3.23 -1.35 -0.65; W -0.95 2.61 -2.25"}, "host_atoms_displaced_over_1_Å_at_the_start": {}, "rise_in_the_cell's_pressure_on_insertion_GPa": -0.49, "estimated_change_at_a_relaxed_volume_eV": {"solution_energy": 0.0, "barrier": -0.02}, "at_the_top": {"neighbours": {"N": {"count": 5, "shortest_Å": 1.92, "mean_Å": 2.21}, "Si": {"count": 1, "shortest_Å": 3.17, "mean_Å": 3.17}, "W": {"count": 7, "shortest_Å": 2.92, "mean_Å": 3.31}}, "charge_e": 2.12, "volume_Å³": 12.6, "moment_μB": 0.0, "atoms_near": "N -0.77 -1.75 -0.20; N -1.81 0.66 -0.86; N 1.83 0.25 1.08; N 1.64 -0.58 -1.53; N -1.62 0.30 1.94; W -0.42 -2.35 1.68; N 0.50 1.62 -2.58; N -0.72 3.01 0.23; W -2.29 -1.27 -1.67; W 2.89 -1.15 -0.12; Si 2.34 1.88 1.02; W -3.13 -0.38 0.81; N -0.82 -1.19 -3.03; N 2.10 2.67 -0.49; W 2.12 -1.55 2.37"}, "moving_most_across_the_top": "the guest", "at_the_end": {"neighbours": {"N": {"count": 5, "shortest_Å": 1.98, "mean_Å": 2.13}, "W": {"count": 9, "shortest_Å": 2.85, "mean_Å": 3.33}}, "charge_e": 2.1, "volume_Å³": 12.1, "moment_μB": 0.0}, "jump_Å": 2.14, "neighbours_left_behind": 6, "other_atoms_that_moved_over_1_Å": ["N 1.4"], "band": [[0.0, 0.0], [0.1, 0.04], [0.7, 0.82], [1.2, 0.5], [1.3, 0.59], [1.4, 0.46], [1.7, 0.52], [2.0, 0.8], [2.1, 0.19]], "band's_warnings": ["neb_end_point"], "other_bands'_tops_eV": ["2.05", "2.46", "2.49 (unfinished)", "3.89 (unfinished)"], "moved_with_spin": false, "rise_in_the_cell's_pressure_from_start_to_top_GPa": -0.86}}, {"cell": 3, "doubts": ["Some of these results are doubtful; see the notes after them."], "solution_energy_eV": {"PBEsol": -3.07, "RPBE": -2.31}, "barrier_eV": {"r²SCAN": 2.32, "PBEsol": 2.27, "RPBE": 2.12}, "top_over_the_element_eV": {"PBEsol": -0.8, "RPBE": -0.19}, "end_over_start_eV": {"r²SCAN": 2.1, "PBEsol": 2.14, "RPBE": 1.9}, "log10_of_the_hop's_rate_per_s": {"100 °C": {"r²SCAN": -18.4, "PBEsol": -17.8, "RPBE": -15.7, "spread": 2.7}, "400 °C": {"r²SCAN": -4.2, "PBEsol": -3.9, "RPBE": -2.7, "spread": 1.5}}, "host_settled_by_eV": {"r²SCAN": 0.7}, "in_r²SCAN": {"start's_distance_from_the_void_Å": 3.1, "at_the_start": {"neighbours": {"N": {"count": 5, "shortest_Å": 2.04, "mean_Å": 2.13}, "Si": {"count": 2, "shortest_Å": 2.83, "mean_Å": 2.87}, "W": {"count": 5, "shortest_Å": 2.71, "mean_Å": 3.1}}, "charge_e": 2.11, "volume_Å³": 11.1, "moment_μB": 0.0}, "host_atoms_displaced_over_1_Å_at_the_start": {"N": 1, "W": 3}, "rise_in_the_cell's_pressure_on_insertion_GPa": 0.16, "estimated_change_at_a_relaxed_volume_eV": {"solution_energy": 0.0, "barrier": -0.02}, "at_the_top": {"neighbours": {"N": {"count": 5, "shortest_Å": 1.94, "mean_Å": 2.21}, "Si": {"count": 2, "shortest_Å": 2.8, "mean_Å": 2.86}, "W": {"count": 5, "shortest_Å": 2.87, "mean_Å": 3.42}}, "charge_e": 2.13, "volume_Å³": 13.1, "moment_μB": 0.0, "atoms_near": "N 0.95 1.19 1.21; N 0.02 0.67 -1.83; N -1.37 -1.54 -0.26; N -1.07 -0.18 2.15; N 1.17 -2.29 -0.80; Si 0.44 0.50 2.72; W -1.96 -0.27 -2.09; Si -0.46 -2.56 -1.32; Si 1.24 0.12 -2.97; N -0.58 -1.71 -2.77; N -1.90 2.70 0.14; Si 1.68 -2.83 0.75; W -1.67 -2.34 1.83; N 0.31 -2.95 1.79; Si -2.55 0.73 2.29; N 1.43 -0.81 3.13; W 2.66 2.13 1.00"}, "moving_most_across_the_top": "the guest", "at_the_end": {"neighbours": {"N": {"count": 4, "shortest_Å": 1.89, "mean_Å": 2.19}, "Si": {"count": 3, "shortest_Å": 2.77, "mean_Å": 3.0}, "W": {"count": 4, "shortest_Å": 2.86, "mean_Å": 3.28}}, "charge_e": 1.73, "volume_Å³": 13.8, "moment_μB": 0.0}, "jump_Å": 2.39, "neighbours_left_behind": 8, "other_atoms_that_moved_over_1_Å": [], "band": [[0.0, 0.0], [0.4, 0.89], [1.1, 2.35], [1.5, 2.25], [1.8, 2.22], [2.2, 2.22], [2.4, 2.12]], "other_bands'_tops_eV": ["2.35", "2.81", "2.94 (unfinished)", "3.14 (unfinished)", "4.75 (unfinished)"], "moved_with_spin": false, "rise_in_the_cell's_pressure_from_start_to_top_GPa": 0.63}, "notes_on_the_results": {"doubts": ["The host settled by 0.7 eV around this guest, so its cell is no longer quite the one that other guests met."]}}], "run_times": ["a search for paths on the learned potential PET-MAD-S 1.6 (113 atoms): 2,911 s on 16 vCPUs (AMD EPYC).", "r²SCAN relaxations and elastic bands in our DFT code, for a guest in a void, 26 runs (113 atoms): 30 to 123 s each on one H100.", "searches for saddles and their ends with a learned potential, and not DFT, 12 runs (113 atoms): 43 to 137 s each on one shared H100.", "searches for lower electronic states, and single points in r²SCAN, PBEsol and RPBE, in our DFT code, 9 runs (112 to 113 atoms): 29 to 127 s each on one H100.", "a search for paths on the learned potential PET-MAD-S 1.6, 6 runs (113 atoms): 1,200 to 2,084 s each on 4 vCPUs (AMD EPYC).", "r²SCAN relaxation of an element's crystal in our DFT code (1 atoms): 9 s on 8 vCPUs (AMD EPYC).", "PBEsol relaxation of an element's crystal in our DFT code (1 atoms): 7 s on 8 vCPUs (AMD EPYC).", "RPBE relaxation of an element's crystal in our DFT code (1 atoms): 6 s on 8 vCPUs (AMD EPYC).", "searches for lower electronic states, and single points in r²SCAN, PBEsol and RPBE, in our DFT code, 2 runs (112 atoms): 36 to 47 s each on one H200."]}